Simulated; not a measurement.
{"material": "amorphous Hf₀.₉Be₀.₁O₁.₉ on 4H-SiC", "family": "amorphous insulators on GaN and silicon carbide", "design": {"channel": "4H-SiC", "host": "Hf", "guest": "Be", "share": 0.1, "nitrogen": 0}, "what": "one periodic stack of amorphous Hf₀.₉Be₀.₁O₁.₉ and 4H-SiC(0001), with two interfaces", "formula": "Be3Hf29C120H24O73Si120", "method": "Quenched from the melt with the learned potential PET-MAD, and partly relaxed in r²SCAN with the channel's inner planes held. The barriers use this stack's line-up, HSE06 edges for the channel, and dielectric-dependent PBE0 edges for the vibrating glass. The channel is two mirrored halves, whose backs are capped with hydrogen and face each other across a gap.", "check_against_measurements": {"summary": "Barriers for holes were compared with 18 photoemission values from three groups, mostly of simple oxides on GaN. A change of insulator within one group's values was 0.63 eV off, against 1.03 eV for predicting no change, but among the metal oxides alone it was hardly better than predicting no change. Barriers for electrons failed the same check (1.6 eV off, no better than no change), and oxynitrides, the interface's own dipole and the other properties are unchecked.", "properties": {"barrier for holes": {"bar": "missed, with an error in a change of 0.63 eV, where 0.5 was allowed and predicting no change gives 1.03", "least_change_taken_as_resolved": "0.65 eV"}}, "failed": {"barrier for electrons": "an error in a change of 1.63 eV, against a bar of 0.50 and 1.60 for predicting no change"}}, "known_limit": "Against 12 measured cases on GaN and SiC, ten of this method's conduction edges were within about 0.8 eV, as often high as low. MgO's was about 3 eV too low, and that of an oxide of Al and Ti 1.5 eV too high. So a change in the barrier for electrons between insulators was no better than predicting none.", "caveats": ["By our own rule, a cell is partly crystallised if its cations' strongest Bragg peak is over half a perfect crystal's. Glassy ones have 0.15 to 0.4 of it, and some lie between.", "The hybrid's gaps of these glasses can miss those of real films by about 2 eV either way. Silica's is 9.9 eV against a measured 8.9 (Afanas'ev and Stesmans, 2000), and MgO's barriers on GaN are 2.3 eV for holes and 0.1 for electrons, against a measured 1.2 and 2.8 (Supardan and colleagues, 2019)."], "against_photoemission": "This very pair wasn't compared. In the check's HfO₂ on 4H-SiC, the insulator's conduction edge over the channel's valence edge is 0.23 eV above one group's measured value, and the barrier for holes is 0.57 eV above one group's measured value. This design may miss by another amount.", "quench_ps": 13.8, "partly_crystallised": false, "strongest_bragg_peak_of_the_cations": 0.363, "barriers_ev": {"electrons": 0.796, "holes": 2.159}, "r2scan_gap_at_one_k_point_ev": 2.865, "largest_force_left_ev_angstrom": 0.065, "structure_from_learned_potential": {"lattice_angstrom": [[9.228, 5.328, 0.0], [-9.228, 5.328, 0.0], [0.0, 0.0, 43.381]], "sites_fractional": [["Si", 0.9933, 0.4945, 0.6304], ["Si", 0.1622, 0.8307, 0.6295], ["Si", 0.9946, 0.9948, 0.632], ["Si", 0.1626, 0.3322, 0.633], ["Si", 0.326, 0.6651, 0.6328], ["Si", 0.3309, 0.1668, 0.6323], ["Si", 0.4958, 0.4971, 0.6341], ["Si", 0.6639, 0.8322, 0.6335], ["Si", 0.4963, 0.0007, 0.6324], ["Si", 0.6651, 0.3337, 0.6312], ["Si", 0.8315, 0.6647, 0.6317], ["Si", 0.8293, 0.1623, 0.6321], ["C", 0.1622, 0.6631, 0.6166], ["C", 0.3311, 0.0003, 0.6173], ["C", 0.163, 0.1654, 0.6186], ["C", 0.3302, 0.4998, 0.6188], ["C", 0.4954, 0.8318, 0.6191], ["C", 0.4971, 0.333, 0.6175], ["C", 0.6623, 0.6642, 0.6189], ["C", 0.8297, 0.9965, 0.6171], ["C", 0.6636, 0.1647, 0.6176], ["C", 0.8302, 0.4986, 0.6166], ["C", 0.9968, 0.8318, 0.6163], ["C", 0.9969, 0.3291, 0.6173], ["Si", 0.166, 0.6658, 0.5734], ["Si", 0.3334, 0.0006, 0.5737], ["Si", 0.1659, 0.1667, 0.5743], ["Si", 0.3329, 0.5001, 0.5744], ["Si", 0.4992, 0.833, 0.5745], ["Si", 0.4995, 0.3336, 0.574], ["Si", 0.6656, 0.6662, 0.5745], ["Si", 0.8327, 0.9992, 0.5739], ["Si", 0.666, 0.166, 0.5739], ["Si", 0.8327, 0.4998, 0.5735], ["Si", 0.9992, 0.8332, 0.5734], ["Si", 0.9996, 0.3322, 0.5738], ["C", 0.1667, 0.5, 0.5593], ["C", 0.3333, 0.8333, 0.5593], ["C", 0.1667, 1.0, 0.5593], ["C", 0.3333, 0.3333, 0.5593], ["C", 0.5, 0.6667, 0.5593], ["C", 0.5, 0.1667, 0.5593], ["C", 0.6667, 0.5, 0.5593], ["C", 0.8333, 0.8333, 0.5593], ["C", 0.6667, 1.0, 0.5593], ["C", 0.8333, 0.3333, 0.5593], ["C", 0.0, 0.6667, 0.5593], ["C", 0.0, 0.1667, 0.5593], ["Si", 0.1667, 0.5, 0.5156], ["Si", 0.3333, 0.8333, 0.5156], ["Si", 0.1667, 1.0, 0.5156], ["Si", 0.3333, 0.3333, 0.5156], ["Si", 0.5, 0.6667, 0.5156], ["Si", 0.5, 0.1667, 0.5156], ["Si", 0.6667, 0.5, 0.5156], ["Si", 0.8333, 0.8333, 0.5156], ["Si", 0.6667, 1.0, 0.5156], ["Si", 0.8333, 0.3333, 0.5156], ["Si", 0.0, 0.6667, 0.5156], ["Si", 0.0, 0.1667, 0.5156], ["C", 0.1667, 0.6667, 0.5011], ["C", 0.3333, 0.0, 0.5011], ["C", 0.1667, 0.1667, 0.5011], ["C", 0.3333, 0.5, 0.5011], ["C", 0.5, 0.8333, 0.5011], ["C", 0.5, 0.3333, 0.5011], ["C", 0.6667, 0.6667, 0.5011], ["C", 0.8333, 0.0, 0.5011], ["C", 0.6667, 0.1667, 0.5011], ["C", 0.8333, 0.5, 0.5011], ["C", 0.0, 0.8333, 0.5011], ["C", 0.0, 0.3333, 0.5011], ["Si", 0.1667, 0.6667, 0.4576], ["Si", 0.3333, 0.0, 0.4576], ["Si", 0.1667, 0.1667, 0.4576], ["Si", 0.3333, 0.5, 0.4576], ["Si", 0.5, 0.8333, 0.4576], ["Si", 0.5, 0.3333, 0.4576], ["Si", 0.6667, 0.6667, 0.4576], ["Si", 0.8333, 0.0, 0.4576], ["Si", 0.6667, 0.1667, 0.4576], ["Si", 0.8333, 0.5, 0.4576], ["Si", 0.0, 0.8333, 0.4576], ["Si", 0.0, 0.3333, 0.4576], ["C", 1.0, 0.5, 0.4432], ["C", 0.1667, 0.8333, 0.4432], ["C", 0.0, 0.0, 0.4432], ["C", 0.1667, 0.3333, 0.4432], ["C", 0.3333, 0.6667, 0.4432], ["C", 0.3333, 0.1667, 0.4432], ["C", 0.5, 0.5, 0.4432], ["C", 0.6667, 0.8333, 0.4432], ["C", 0.5, 1.0, 0.4432], ["C", 0.6667, 0.3333, 0.4432], ["C", 0.8333, 0.6667, 0.4432], ["C", 0.8333, 0.1667, 0.4432], ["Si", 1.0, 0.5, 0.3995], ["Si", 0.1667, 0.8333, 0.3995], ["Si", 0.0, 0.0, 0.3995], ["Si", 0.1667, 0.3333, 0.3995], ["Si", 0.3333, 0.6667, 0.3995], ["Si", 0.3333, 0.1667, 0.3995], ["Si", 0.5, 0.5, 0.3995], ["Si", 0.6667, 0.8333, 0.3995], ["Si", 0.5, 1.0, 0.3995], ["Si", 0.6667, 0.3333, 0.3995], ["Si", 0.8333, 0.6667, 0.3995], ["Si", 0.8333, 0.1667, 0.3995], ["C", 0.1667, 0.6667, 0.385], ["C", 0.3333, 0.0, 0.385], ["C", 0.1667, 0.1667, 0.385], ["C", 0.3333, 0.5, 0.385], ["C", 0.5, 0.8333, 0.385], ["C", 0.5, 0.3333, 0.385], ["C", 0.6667, 0.6667, 0.385], ["C", 0.8333, 0.0, 0.385], ["C", 0.6667, 0.1667, 0.385], ["C", 0.8333, 0.5, 0.385], ["C", 0.0, 0.8333, 0.385], ["C", 0.0, 0.3333, 0.385], ["H", 0.1667, 0.6667, 0.3603], ["H", 0.3333, 0.0, 0.3603], ["H", 0.1667, 0.1667, 0.3603], ["H", 0.3333, 0.5, 0.3603], ["H", 0.5, 0.8333, 0.3603], ["H", 0.5, 0.3333, 0.3603], ["H", 0.6667, 0.6667, 0.3603], ["H", 0.8333, 0.0, 0.3603], ["H", 0.6667, 0.1667, 0.3603], ["H", 0.8333, 0.5, 0.3603], ["H", 0.0, 0.8333, 0.3603], ["H", 0.0, 0.3333, 0.3603], ["Si", 0.008, 0.508, 0.9993], ["Si", 0.1698, 0.8382, 0.0007], ["Si", 0.0059, 0.0051, 0.0002], ["Si", 0.1709, 0.3402, 0.9991], ["Si", 0.3384, 0.6714, 0.9998], ["Si", 0.3383, 0.1719, 0.0006], ["Si", 0.5057, 0.5037, 0.9992], ["Si", 0.6736, 0.8405, 0.0002], ["Si", 0.5031, 0.0002, 0.9998], ["Si", 0.6703, 0.3377, 0.9999], ["Si", 0.8359, 0.671, 0.0002], ["Si", 0.8372, 0.1721, 0.0007], ["C", 0.1726, 0.6725, 0.0146], ["C", 0.3375, 0.0029, 0.0142], ["C", 0.1701, 0.1723, 0.0141], ["C", 0.3381, 0.5048, 0.0137], ["C", 0.5044, 0.8358, 0.0143], ["C", 0.5038, 0.3372, 0.0148], ["C", 0.6704, 0.672, 0.0144], ["C", 0.8392, 0.0054, 0.0147], ["C", 0.6675, 0.1686, 0.0141], ["C", 0.8389, 0.505, 0.0138], ["C", 0.0028, 0.8369, 0.0147], ["C", 0.0039, 0.3395, 0.0139], ["Si", 0.1676, 0.6674, 0.0581], ["Si", 0.3342, 0.0004, 0.058], ["Si", 0.167, 0.1679, 0.0578], ["Si", 0.3342, 0.5008, 0.0576], ["Si", 0.5006, 0.8334, 0.0581], ["Si", 0.5005, 0.3341, 0.058], ["Si", 0.6671, 0.6675, 0.0579], ["Si", 0.8344, 0.0008, 0.0581], ["Si", 0.6662, 0.1668, 0.0579], ["Si", 0.8343, 0.5009, 0.0578], ["Si", 0.0001, 0.8337, 0.0582], ["Si", 0.0007, 0.3346, 0.0577], ["C", 0.1667, 0.5, 0.0724], ["C", 0.3333, 0.8333, 0.0724], ["C", 0.1667, 1.0, 0.0724], ["C", 0.3333, 0.3333, 0.0724], ["C", 0.5, 0.6667, 0.0724], ["C", 0.5, 0.1667, 0.0724], ["C", 0.6667, 0.5, 0.0724], ["C", 0.8333, 0.8333, 0.0724], ["C", 0.6667, 1.0, 0.0724], ["C", 0.8333, 0.3333, 0.0724], ["C", 0.0, 0.6667, 0.0724], ["C", 0.0, 0.1667, 0.0724], ["Si", 0.1667, 0.5, 0.1161], ["Si", 0.3333, 0.8333, 0.1161], ["Si", 0.1667, 1.0, 0.1161], ["Si", 0.3333, 0.3333, 0.1161], ["Si", 0.5, 0.6667, 0.1161], ["Si", 0.5, 0.1667, 0.1161], ["Si", 0.6667, 0.5, 0.1161], ["Si", 0.8333, 0.8333, 0.1161], ["Si", 0.6667, 1.0, 0.1161], ["Si", 0.8333, 0.3333, 0.1161], ["Si", 0.0, 0.6667, 0.1161], ["Si", 0.0, 0.1667, 0.1161], ["C", 0.1667, 0.6667, 0.1306], ["C", 0.3333, 0.0, 0.1306], ["C", 0.1667, 0.1667, 0.1306], ["C", 0.3333, 0.5, 0.1306], ["C", 0.5, 0.8333, 0.1306], ["C", 0.5, 0.3333, 0.1306], ["C", 0.6667, 0.6667, 0.1306], ["C", 0.8333, 0.0, 0.1306], ["C", 0.6667, 0.1667, 0.1306], ["C", 0.8333, 0.5, 0.1306], ["C", 0.0, 0.8333, 0.1306], ["C", 0.0, 0.3333, 0.1306], ["Si", 0.1667, 0.6667, 0.1741], ["Si", 0.3333, 0.0, 0.1741], ["Si", 0.1667, 0.1667, 0.1741], ["Si", 0.3333, 0.5, 0.1741], ["Si", 0.5, 0.8333, 0.1741], ["Si", 0.5, 0.3333, 0.1741], ["Si", 0.6667, 0.6667, 0.1741], ["Si", 0.8333, 0.0, 0.1741], ["Si", 0.6667, 0.1667, 0.1741], ["Si", 0.8333, 0.5, 0.1741], ["Si", 0.0, 0.8333, 0.1741], ["Si", 0.0, 0.3333, 0.1741], ["C", 1.0, 0.5, 0.1885], ["C", 0.1667, 0.8333, 0.1885], ["C", 0.0, 0.0, 0.1885], ["C", 0.1667, 0.3333, 0.1885], ["C", 0.3333, 0.6667, 0.1885], ["C", 0.3333, 0.1667, 0.1885], ["C", 0.5, 0.5, 0.1885], ["C", 0.6667, 0.8333, 0.1885], ["C", 0.5, 1.0, 0.1885], ["C", 0.6667, 0.3333, 0.1885], ["C", 0.8333, 0.6667, 0.1885], ["C", 0.8333, 0.1667, 0.1885], ["Si", 1.0, 0.5, 0.2322], ["Si", 0.1667, 0.8333, 0.2322], ["Si", 0.0, 0.0, 0.2322], ["Si", 0.1667, 0.3333, 0.2322], ["Si", 0.3333, 0.6667, 0.2322], ["Si", 0.3333, 0.1667, 0.2322], ["Si", 0.5, 0.5, 0.2322], ["Si", 0.6667, 0.8333, 0.2322], ["Si", 0.5, 1.0, 0.2322], ["Si", 0.6667, 0.3333, 0.2322], ["Si", 0.8333, 0.6667, 0.2322], ["Si", 0.8333, 0.1667, 0.2322], ["C", 0.1667, 0.6667, 0.2467], ["C", 0.3333, 0.0, 0.2467], ["C", 0.1667, 0.1667, 0.2467], ["C", 0.3333, 0.5, 0.2467], ["C", 0.5, 0.8333, 0.2467], ["C", 0.5, 0.3333, 0.2467], ["C", 0.6667, 0.6667, 0.2467], ["C", 0.8333, 0.0, 0.2467], ["C", 0.6667, 0.1667, 0.2467], ["C", 0.8333, 0.5, 0.2467], ["C", 0.0, 0.8333, 0.2467], ["C", 0.0, 0.3333, 0.2467], ["H", 0.1667, 0.6667, 0.2714], ["H", 0.3333, 0.0, 0.2714], ["H", 0.1667, 0.1667, 0.2714], ["H", 0.3333, 0.5, 0.2714], ["H", 0.5, 0.8333, 0.2714], ["H", 0.5, 0.3333, 0.2714], ["H", 0.6667, 0.6667, 0.2714], ["H", 0.8333, 0.0, 0.2714], ["H", 0.6667, 0.1667, 0.2714], ["H", 0.8333, 0.5, 0.2714], ["H", 0.0, 0.8333, 0.2714], ["H", 0.0, 0.3333, 0.2714], ["O", 0.1679, 0.8364, 0.8501], ["O", 0.704, 0.2082, 0.7323], ["O", 0.8266, 0.1509, 0.6695], ["O", 0.4977, 0.0583, 0.8507], ["O", 0.438, 0.0592, 0.7838], ["O", 0.5436, 0.5461, 0.8528], ["O", 0.3307, 0.1614, 0.9634], ["O", 0.197, 0.1888, 0.7397], ["O", 0.8551, 0.8726, 0.7965], ["O", 0.0268, 0.5293, 0.8569], ["O", 0.1558, 0.6734, 0.9127], ["Hf", 0.3939, 0.6131, 0.7654], ["O", 0.1351, 0.8268, 0.7758], ["O", 0.845, 0.0146, 0.9101], ["O", 0.3356, 0.1777, 0.6704], ["Hf", 0.1961, 0.2252, 0.8183], ["Hf", 0.8182, 0.0281, 0.8216], ["O", 0.1785, 0.3525, 0.8534], ["Hf", 0.1874, 0.4957, 0.9291], ["O", 0.0002, 0.1907, 0.7947], ["O", 0.0115, 0.9949, 0.962], ["Hf", 0.0088, 0.1656, 0.8828], ["O", 0.8806, 0.7143, 0.8498], ["O", 0.4419, 0.0091, 0.7293], ["Hf", 0.8259, 0.9976, 0.6978], ["Hf", 0.7038, 0.5272, 0.8272], ["O", 0.6764, 0.6841, 0.909], ["Hf", 0.3769, 0.3606, 0.8795], ["O", 0.1934, 0.187, 0.9029], ["Hf", 0.0063, 0.6968, 0.8819], ["Hf", 0.5635, 0.1931, 0.7016], ["O", 0.9969, 0.4224, 0.7403], ["Hf", 0.7753, 0.7718, 0.7557], ["O", 0.6994, 0.9145, 0.74], ["O", 0.6658, 0.3314, 0.6686], ["Hf", 0.2002, 0.0331, 0.9315], ["O", 0.3213, 0.9848, 0.9074], ["Hf", 0.5481, 0.7147, 0.8772], ["Hf", 0.8421, 0.3473, 0.88], ["O", 0.2665, 0.4566, 0.7279], ["Hf", 0.0187, 0.6208, 0.7627], ["O", 0.9905, 0.4789, 0.6679], ["O", 0.5228, 0.505, 0.9623], ["Be", 0.8628, 0.2725, 0.7307], ["O", 0.4764, 0.4792, 0.6719], ["Hf", 0.5529, 0.9568, 0.7617], ["Hf", 0.3149, 0.8434, 0.7012], ["Hf", 0.1339, 0.502, 0.698], ["O", 0.6936, 0.0946, 0.7981], ["O", 0.8285, 0.1701, 0.9635], ["Hf", 0.3357, 0.325, 0.7001], ["O", 0.0112, 0.8544, 0.9101], ["O", 0.6834, 0.875, 0.8513], ["O", 0.5161, 0.3482, 0.9047], ["O", 0.4831, 0.0036, 0.6712], ["O", 0.39, 0.7562, 0.7346], ["O", 0.5052, 0.976, 0.9612], ["Hf", 0.6905, 0.0513, 0.9318], ["O", 0.1705, 0.3449, 0.672], ["O", 0.3567, 0.7024, 0.855], ["O", 0.1154, 0.672, 0.717], ["O", 0.7226, 0.3679, 0.8461], ["O", 0.9828, 0.9786, 0.6701], ["Hf", 0.0975, 0.2887, 0.7558], ["O", 0.2723, 0.415, 0.792], ["Hf", 0.5759, 0.189, 0.8152], ["O", 0.846, 0.6692, 0.6688], ["O", 0.4893, 0.7914, 0.7904], ["O", 0.6942, 0.1964, 0.9058], ["O", 0.1648, 0.837, 0.9623], ["Be", 0.4278, 0.8253, 0.9424], ["O", 0.8761, 0.662, 0.7368], ["O", 0.0166, 0.3431, 0.9044], ["O", 0.3394, 0.6808, 0.9607], ["Hf", 0.189, 0.5375, 0.8338], ["Hf", 0.3623, 0.8943, 0.873], ["O", 0.3532, 0.5252, 0.9016], ["O", 0.1771, 0.0558, 0.7954], ["O", 0.8658, 0.1893, 0.8546], ["O", 0.1536, 0.5793, 0.7911], ["O", 0.4518, 0.2606, 0.7267], ["Hf", 0.284, 0.0585, 0.7546], ["O", 0.8845, 0.6296, 0.7966], ["O", 0.829, 0.6751, 0.9618], ["O", 0.8405, 0.5189, 0.9032], ["Hf", 0.9927, 0.7938, 0.6993], ["O", 0.1611, 0.8266, 0.667], ["O", 0.3615, 0.244, 0.8426], ["Hf", 0.0317, 0.8493, 0.8144], ["O", 0.6752, 0.349, 0.9627], ["O", 0.303, 0.6657, 0.6718], ["Be", 0.1071, 0.6893, 0.9457], ["O", 0.6703, 0.8449, 0.671], ["O", 0.5902, 0.3724, 0.7983], ["Hf", 0.6592, 0.4824, 0.9333], ["O", 0.1755, 0.3606, 0.9617], ["O", 0.1941, 0.9386, 0.7178], ["O", 0.0172, 0.0526, 0.8444], ["O", 0.6894, 0.8596, 0.962], ["O", 0.9183, 0.9049, 0.7238], ["O", 0.5735, 0.612, 0.7586], ["Hf", 0.8372, 0.8399, 0.9337], ["O", 0.9369, 0.1815, 0.7257], ["O", 0.0377, 0.5359, 0.9616], ["O", 0.5012, 0.8546, 0.9089]]}, "structure_after_r2scan": {"lattice_angstrom": [[9.228, 5.328, 0.0], [-9.228, 5.328, 0.0], [0.0, 0.0, 43.381]], "sites_fractional": [["Si", 0.992, 0.4935, 0.6302], ["Si", 0.1603, 0.8293, 0.6295], ["Si", 0.9935, 0.9944, 0.6317], ["Si", 0.1618, 0.3315, 0.6326], ["Si", 0.3244, 0.6636, 0.6327], ["Si", 0.3294, 0.166, 0.6321], ["Si", 0.4949, 0.4962, 0.6338], ["Si", 0.6628, 0.8315, 0.6332], ["Si", 0.4944, 0.9992, 0.6321], ["Si", 0.6637, 0.3322, 0.6312], ["Si", 0.83, 0.6636, 0.6315], ["Si", 0.8281, 0.1617, 0.6318], ["C", 0.1609, 0.6622, 0.6165], ["C", 0.3291, 0.999, 0.6173], ["C", 0.1619, 0.1646, 0.6184], ["C", 0.3295, 0.4991, 0.6187], ["C", 0.494, 0.8307, 0.6191], ["C", 0.4963, 0.3321, 0.6175], ["C", 0.6613, 0.6636, 0.6188], ["C", 0.8286, 0.9962, 0.617], ["C", 0.6623, 0.1637, 0.6175], ["C", 0.8288, 0.4975, 0.6166], ["C", 0.9955, 0.831, 0.6163], ["C", 0.9958, 0.3285, 0.6171], ["Si", 0.1658, 0.6655, 0.5734], ["Si", 0.333, 0.0004, 0.5737], ["Si", 0.1656, 0.1664, 0.5742], ["Si", 0.3328, 0.5001, 0.5744], ["Si", 0.4989, 0.8327, 0.5744], ["Si", 0.4994, 0.3334, 0.574], ["Si", 0.6654, 0.6659, 0.5745], ["Si", 0.8325, 0.9991, 0.5738], ["Si", 0.6658, 0.1658, 0.5739], ["Si", 0.8325, 0.4996, 0.5735], ["Si", 0.999, 0.833, 0.5734], ["Si", 0.9995, 0.332, 0.5737], ["C", 0.1667, 0.5, 0.5593], ["C", 0.3333, 0.8333, 0.5593], ["C", 0.1667, 1.0, 0.5593], ["C", 0.3333, 0.3333, 0.5593], ["C", 0.5, 0.6667, 0.5593], ["C", 0.5, 0.1667, 0.5593], ["C", 0.6667, 0.5, 0.5593], ["C", 0.8333, 0.8333, 0.5593], ["C", 0.6667, 1.0, 0.5593], ["C", 0.8333, 0.3333, 0.5593], ["C", 0.0, 0.6667, 0.5593], ["C", 0.0, 0.1667, 0.5593], ["Si", 0.1667, 0.5, 0.5156], ["Si", 0.3333, 0.8333, 0.5156], ["Si", 0.1667, 1.0, 0.5156], ["Si", 0.3333, 0.3333, 0.5156], ["Si", 0.5, 0.6667, 0.5156], ["Si", 0.5, 0.1667, 0.5156], ["Si", 0.6667, 0.5, 0.5156], ["Si", 0.8333, 0.8333, 0.5156], ["Si", 0.6667, 1.0, 0.5156], ["Si", 0.8333, 0.3333, 0.5156], ["Si", 0.0, 0.6667, 0.5156], ["Si", 0.0, 0.1667, 0.5156], ["C", 0.1667, 0.6667, 0.5011], ["C", 0.3333, 0.0, 0.5011], ["C", 0.1667, 0.1667, 0.5011], ["C", 0.3333, 0.5, 0.5011], ["C", 0.5, 0.8333, 0.5011], ["C", 0.5, 0.3333, 0.5011], ["C", 0.6667, 0.6667, 0.5011], ["C", 0.8333, 0.0, 0.5011], ["C", 0.6667, 0.1667, 0.5011], ["C", 0.8333, 0.5, 0.5011], ["C", 0.0, 0.8333, 0.5011], ["C", 0.0, 0.3333, 0.5011], ["Si", 0.1667, 0.6667, 0.4576], ["Si", 0.3333, 0.0, 0.4576], ["Si", 0.1667, 0.1667, 0.4576], ["Si", 0.3333, 0.5, 0.4576], ["Si", 0.5, 0.8333, 0.4576], ["Si", 0.5, 0.3333, 0.4576], ["Si", 0.6667, 0.6667, 0.4576], ["Si", 0.8333, 0.0, 0.4576], ["Si", 0.6667, 0.1667, 0.4576], ["Si", 0.8333, 0.5, 0.4576], ["Si", 0.0, 0.8333, 0.4576], ["Si", 0.0, 0.3333, 0.4576], ["C", 1.0, 0.5, 0.4432], ["C", 0.1667, 0.8333, 0.4432], ["C", 0.0, 0.0, 0.4432], ["C", 0.1667, 0.3333, 0.4432], ["C", 0.3333, 0.6667, 0.4432], ["C", 0.3333, 0.1667, 0.4432], ["C", 0.5, 0.5, 0.4432], ["C", 0.6667, 0.8333, 0.4432], ["C", 0.5, 1.0, 0.4432], ["C", 0.6667, 0.3333, 0.4432], ["C", 0.8333, 0.6667, 0.4432], ["C", 0.8333, 0.1667, 0.4432], ["Si", 1.0, 0.5, 0.3995], ["Si", 0.1667, 0.8333, 0.3995], ["Si", 0.0, 0.0, 0.3995], ["Si", 0.1667, 0.3333, 0.3995], ["Si", 0.3333, 0.6667, 0.3995], ["Si", 0.3333, 0.1667, 0.3995], ["Si", 0.5, 0.5, 0.3995], ["Si", 0.6667, 0.8333, 0.3995], ["Si", 0.5, 1.0, 0.3995], ["Si", 0.6667, 0.3333, 0.3995], ["Si", 0.8333, 0.6667, 0.3995], ["Si", 0.8333, 0.1667, 0.3995], ["C", 0.1667, 0.6667, 0.385], ["C", 0.3333, 0.0, 0.385], ["C", 0.1667, 0.1667, 0.385], ["C", 0.3333, 0.5, 0.385], ["C", 0.5, 0.8333, 0.385], ["C", 0.5, 0.3333, 0.385], ["C", 0.6667, 0.6667, 0.385], ["C", 0.8333, 0.0, 0.385], ["C", 0.6667, 0.1667, 0.385], ["C", 0.8333, 0.5, 0.385], ["C", 0.0, 0.8333, 0.385], ["C", 0.0, 0.3333, 0.385], ["H", 0.1667, 0.6667, 0.3603], ["H", 0.3333, 0.0, 0.3603], ["H", 0.1667, 0.1667, 0.3603], ["H", 0.3333, 0.5, 0.3603], ["H", 0.5, 0.8333, 0.3603], ["H", 0.5, 0.3333, 0.3603], ["H", 0.6667, 0.6667, 0.3603], ["H", 0.8333, 0.0, 0.3603], ["H", 0.6667, 0.1667, 0.3603], ["H", 0.8333, 0.5, 0.3603], ["H", 0.0, 0.8333, 0.3603], ["H", 0.0, 0.3333, 0.3603], ["Si", 0.0079, 0.5054, 0.9993], ["Si", 0.1698, 0.8355, 0.0007], ["Si", 0.0063, 0.0028, 0.0001], ["Si", 0.1713, 0.3377, 0.9991], ["Si", 0.3383, 0.669, 0.9998], ["Si", 0.3384, 0.1693, 0.0003], ["Si", 0.5059, 0.5012, 0.9991], ["Si", 0.6738, 0.8379, 0.0001], ["Si", 0.5033, 0.998, 0.9997], ["Si", 0.6705, 0.3351, 0.9999], ["Si", 0.8358, 0.6681, 0.0003], ["Si", 0.8373, 0.1699, 0.0005], ["C", 0.1726, 0.6703, 0.0146], ["C", 0.3377, 0.0009, 0.014], ["C", 0.1707, 0.1704, 0.0139], ["C", 0.3385, 0.5028, 0.0135], ["C", 0.5046, 0.8338, 0.0143], ["C", 0.5038, 0.3349, 0.0146], ["C", 0.6704, 0.6696, 0.0143], ["C", 0.8395, 0.0035, 0.0145], ["C", 0.6679, 0.1667, 0.014], ["C", 0.8389, 0.5026, 0.0138], ["C", 0.0029, 0.8346, 0.0146], ["C", 0.004, 0.3371, 0.0138], ["Si", 0.1676, 0.6671, 0.0581], ["Si", 0.3344, 0.0, 0.0579], ["Si", 0.167, 0.1675, 0.0577], ["Si", 0.3344, 0.5005, 0.0575], ["Si", 0.5006, 0.833, 0.058], ["Si", 0.5004, 0.3335, 0.0579], ["Si", 0.667, 0.6671, 0.0578], ["Si", 0.8346, 0.0004, 0.058], ["Si", 0.6661, 0.1664, 0.0578], ["Si", 0.8345, 0.5005, 0.0577], ["Si", 0.0001, 0.8333, 0.0581], ["Si", 0.0006, 0.3341, 0.0577], ["C", 0.1667, 0.5, 0.0724], ["C", 0.3333, 0.8333, 0.0724], ["C", 0.1667, 1.0, 0.0724], ["C", 0.3333, 0.3333, 0.0724], ["C", 0.5, 0.6667, 0.0724], ["C", 0.5, 0.1667, 0.0724], ["C", 0.6667, 0.5, 0.0724], ["C", 0.8333, 0.8333, 0.0724], ["C", 0.6667, 1.0, 0.0724], ["C", 0.8333, 0.3333, 0.0724], ["C", 0.0, 0.6667, 0.0724], ["C", 0.0, 0.1667, 0.0724], ["Si", 0.1667, 0.5, 0.1161], ["Si", 0.3333, 0.8333, 0.1161], ["Si", 0.1667, 1.0, 0.1161], ["Si", 0.3333, 0.3333, 0.1161], ["Si", 0.5, 0.6667, 0.1161], ["Si", 0.5, 0.1667, 0.1161], ["Si", 0.6667, 0.5, 0.1161], ["Si", 0.8333, 0.8333, 0.1161], ["Si", 0.6667, 1.0, 0.1161], ["Si", 0.8333, 0.3333, 0.1161], ["Si", 0.0, 0.6667, 0.1161], ["Si", 0.0, 0.1667, 0.1161], ["C", 0.1667, 0.6667, 0.1306], ["C", 0.3333, 0.0, 0.1306], ["C", 0.1667, 0.1667, 0.1306], ["C", 0.3333, 0.5, 0.1306], ["C", 0.5, 0.8333, 0.1306], ["C", 0.5, 0.3333, 0.1306], ["C", 0.6667, 0.6667, 0.1306], ["C", 0.8333, 0.0, 0.1306], ["C", 0.6667, 0.1667, 0.1306], ["C", 0.8333, 0.5, 0.1306], ["C", 0.0, 0.8333, 0.1306], ["C", 0.0, 0.3333, 0.1306], ["Si", 0.1667, 0.6667, 0.1741], ["Si", 0.3333, 0.0, 0.1741], ["Si", 0.1667, 0.1667, 0.1741], ["Si", 0.3333, 0.5, 0.1741], ["Si", 0.5, 0.8333, 0.1741], ["Si", 0.5, 0.3333, 0.1741], ["Si", 0.6667, 0.6667, 0.1741], ["Si", 0.8333, 0.0, 0.1741], ["Si", 0.6667, 0.1667, 0.1741], ["Si", 0.8333, 0.5, 0.1741], ["Si", 0.0, 0.8333, 0.1741], ["Si", 0.0, 0.3333, 0.1741], ["C", 1.0, 0.5, 0.1885], ["C", 0.1667, 0.8333, 0.1885], ["C", 0.0, 0.0, 0.1885], ["C", 0.1667, 0.3333, 0.1885], ["C", 0.3333, 0.6667, 0.1885], ["C", 0.3333, 0.1667, 0.1885], ["C", 0.5, 0.5, 0.1885], ["C", 0.6667, 0.8333, 0.1885], ["C", 0.5, 1.0, 0.1885], ["C", 0.6667, 0.3333, 0.1885], ["C", 0.8333, 0.6667, 0.1885], ["C", 0.8333, 0.1667, 0.1885], ["Si", 1.0, 0.5, 0.2322], ["Si", 0.1667, 0.8333, 0.2322], ["Si", 0.0, 0.0, 0.2322], ["Si", 0.1667, 0.3333, 0.2322], ["Si", 0.3333, 0.6667, 0.2322], ["Si", 0.3333, 0.1667, 0.2322], ["Si", 0.5, 0.5, 0.2322], ["Si", 0.6667, 0.8333, 0.2322], ["Si", 0.5, 1.0, 0.2322], ["Si", 0.6667, 0.3333, 0.2322], ["Si", 0.8333, 0.6667, 0.2322], ["Si", 0.8333, 0.1667, 0.2322], ["C", 0.1667, 0.6667, 0.2467], ["C", 0.3333, 0.0, 0.2467], ["C", 0.1667, 0.1667, 0.2467], ["C", 0.3333, 0.5, 0.2467], ["C", 0.5, 0.8333, 0.2467], ["C", 0.5, 0.3333, 0.2467], ["C", 0.6667, 0.6667, 0.2467], ["C", 0.8333, 0.0, 0.2467], ["C", 0.6667, 0.1667, 0.2467], ["C", 0.8333, 0.5, 0.2467], ["C", 0.0, 0.8333, 0.2467], ["C", 0.0, 0.3333, 0.2467], ["H", 0.1667, 0.6667, 0.2714], ["H", 0.3333, 0.0, 0.2714], ["H", 0.1667, 0.1667, 0.2714], ["H", 0.3333, 0.5, 0.2714], ["H", 0.5, 0.8333, 0.2714], ["H", 0.5, 0.3333, 0.2714], ["H", 0.6667, 0.6667, 0.2714], ["H", 0.8333, 0.0, 0.2714], ["H", 0.6667, 0.1667, 0.2714], ["H", 0.8333, 0.5, 0.2714], ["H", 0.0, 0.8333, 0.2714], ["H", 0.0, 0.3333, 0.2714], ["O", 0.1679, 0.8283, 0.8499], ["O", 0.7008, 0.1897, 0.7317], ["O", 0.8242, 0.15, 0.6692], ["O", 0.4962, 0.0447, 0.8502], ["O", 0.4377, 0.0584, 0.7834], ["O", 0.5443, 0.5381, 0.853], ["O", 0.3316, 0.1569, 0.9631], ["O", 0.1991, 0.1871, 0.7413], ["O", 0.8524, 0.8637, 0.7963], ["O", 0.0285, 0.522, 0.8563], ["O", 0.1591, 0.6695, 0.9125], ["Hf", 0.39, 0.615, 0.7655], ["O", 0.1346, 0.8238, 0.775], ["O", 0.8455, 0.0084, 0.91], ["O", 0.3329, 0.1771, 0.6702], ["Hf", 0.1958, 0.2191, 0.8184], ["Hf", 0.8165, 0.0228, 0.8216], ["O", 0.1795, 0.3445, 0.8537], ["Hf", 0.1896, 0.4902, 0.9291], ["O", 0.9996, 0.1838, 0.7946], ["O", 0.012, 0.9912, 0.9619], ["Hf", 0.0099, 0.1587, 0.8831], ["O", 0.8808, 0.709, 0.8503], ["O", 0.4357, 0.0064, 0.729], ["Hf", 0.8252, 0.9961, 0.697], ["Hf", 0.707, 0.5201, 0.8275], ["O", 0.6798, 0.6787, 0.9089], ["Hf", 0.3786, 0.352, 0.8795], ["O", 0.1946, 0.1776, 0.9024], ["Hf", 0.0066, 0.691, 0.8819], ["Hf", 0.5626, 0.1891, 0.7014], ["O", 0.9892, 0.4165, 0.7409], ["Hf", 0.769, 0.7693, 0.7552], ["O", 0.6996, 0.915, 0.7395], ["O", 0.6634, 0.3282, 0.6687], ["Hf", 0.2018, 0.0255, 0.9317], ["O", 0.3227, 0.979, 0.907], ["Hf", 0.5495, 0.7062, 0.8773], ["Hf", 0.8442, 0.3411, 0.8802], ["O", 0.2634, 0.4543, 0.7282], ["Hf", 0.0172, 0.6161, 0.7626], ["O", 0.9894, 0.4786, 0.6677], ["O", 0.5225, 0.5007, 0.962], ["Be", 0.8618, 0.2646, 0.7308], ["O", 0.4765, 0.4787, 0.6717], ["Hf", 0.5539, 0.9592, 0.7609], ["Hf", 0.3111, 0.8407, 0.7007], ["Hf", 0.13, 0.4959, 0.6975], ["O", 0.6938, 0.0937, 0.7983], ["O", 0.8285, 0.1667, 0.9632], ["Hf", 0.3387, 0.3262, 0.6998], ["O", 0.012, 0.8484, 0.9101], ["O", 0.6829, 0.8673, 0.8512], ["O", 0.5204, 0.343, 0.9044], ["O", 0.4795, 0.0008, 0.6709], ["O", 0.3893, 0.7565, 0.7346], ["O", 0.5057, 0.9728, 0.9611], ["Hf", 0.6913, 0.0451, 0.932], ["O", 0.1697, 0.3436, 0.6715], ["O", 0.3572, 0.6924, 0.8546], ["O", 0.1134, 0.6674, 0.717], ["O", 0.7228, 0.3588, 0.8462], ["O", 0.9811, 0.979, 0.6697], ["Hf", 0.0977, 0.2866, 0.7561], ["O", 0.2697, 0.4128, 0.7933], ["Hf", 0.572, 0.1831, 0.8157], ["O", 0.8422, 0.6668, 0.6687], ["O", 0.4961, 0.7946, 0.7899], ["O", 0.6955, 0.1878, 0.9052], ["O", 0.1661, 0.8328, 0.9622], ["Be", 0.4297, 0.8218, 0.9427], ["O", 0.8734, 0.6581, 0.7378], ["O", 0.0192, 0.3376, 0.9044], ["O", 0.3385, 0.6776, 0.9607], ["Hf", 0.1906, 0.5291, 0.8333], ["Hf", 0.3616, 0.884, 0.8731], ["O", 0.3545, 0.5161, 0.9018], ["O", 0.1755, 0.0477, 0.7962], ["O", 0.8676, 0.1833, 0.8545], ["O", 0.162, 0.5804, 0.7903], ["O", 0.4552, 0.2625, 0.7257], ["Hf", 0.2784, 0.0506, 0.7546], ["O", 0.8905, 0.6203, 0.798], ["O", 0.8294, 0.6706, 0.9618], ["O", 0.8416, 0.5127, 0.903], ["Hf", 0.9881, 0.7864, 0.6995], ["O", 0.1571, 0.8228, 0.667], ["O", 0.3651, 0.2384, 0.8418], ["Hf", 0.0313, 0.8429, 0.8146], ["O", 0.6762, 0.3451, 0.9625], ["O", 0.2994, 0.6618, 0.6718], ["Be", 0.1131, 0.6853, 0.9458], ["O", 0.6687, 0.8432, 0.6708], ["O", 0.5955, 0.3703, 0.7979], ["Hf", 0.6598, 0.4784, 0.9336], ["O", 0.1764, 0.3559, 0.9616], ["O", 0.1892, 0.9351, 0.7173], ["O", 0.0169, 0.0467, 0.8444], ["O", 0.6893, 0.8549, 0.9618], ["O", 0.9123, 0.8975, 0.7231], ["O", 0.567, 0.6101, 0.7569], ["Hf", 0.839, 0.8354, 0.9339], ["O", 0.9442, 0.1829, 0.7244], ["O", 0.0385, 0.5318, 0.9615], ["O", 0.5003, 0.8462, 0.9091]]}, "definitions": "The barrier for holes is the channel's valence edge less the insulator's, and that for electrons is the insulator's conduction edge less the channel's. By our own rule, the glass's valence edge passes over one filled level for every 20 anions, which in oxides usually puts it 0.2 to 0.7 eV under the highest, and with nitrogen can put it further. Its conduction edge passes over up to as many empty levels that are spread over fewer than ten atoms.", "run_times": ["r²SCAN and HSE06 on the channel's crystal (8 atoms): 8 s on 16 vCPUs (Intel Xeon).", "melt, quench and vibrations of the glass with PET-MAD, 6 runs (104 atoms): 2,281 to 2,843 s each on 4 vCPUs (AMD EPYC).", "r²SCAN relaxation of the glass in the DFT code, 6 runs (104 atoms): 133 to 531 s each on 16 vCPUs (AMD EPYC).", "levels of the glass in the DFT code, once with HSE06 and twice with dielectric-dependent PBE0, 6 runs (104 atoms): 481 to 760 s each on 16 vCPUs (AMD EPYC).", "melt and quench of the insulator on the channel with PET-MAD, 10 runs (273 atoms): 1,075 to 2,692 s each on 16 vCPUs (AMD EPYC).", "r²SCAN relaxation of the stack in the DFT code, 10 runs (369 atoms): 225 to 650 s each on 16 vCPUs (AMD EPYC, Intel Xeon)."]}